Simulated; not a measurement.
{"formula": "KCe2Ag3S6", "space_group": "C2/m", "property": "refractive index and optical absorption", "method": {"name": "r²SCAN+rVV10 by independent particles, moved to HSE06's gap, without excitons, local fields, phonons or spin–orbit coupling", "program": "dft", "known_error": "In our tests on 54 crystals with direct gaps over 1.2 eV, it missed the refractive index measured below the gap by 3% on average, while Abbe numbers were about a quarter too high, and absorption near the edge was often only half the measured."}, "notes": ["The onsets share the error of HSE06's gap. In our three tests on gaps that end in an empty f level, HSE06 without spin–orbit coupling lay 0 to 1.1 eV above the measured optical gap.", "Coordinates of k are in the reciprocal axes of the conventional cell.", "The remaining notes are on the crystal's structure and ground state.", "r²SCAN leaves the 4f electron of trivalent Ce at the Fermi level, which can make an insulator a metal. A partly filled 4f shell has several states in r²SCAN, and a calculation can end in one that is up to 0.1 eV per atom above the lowest.", "r²SCAN+rVV10 puts Cu's and Ag's filled d levels too high, so such a compound's gap is typically 0.6 to 1.1 eV too narrow, and can close."], "caution": "Some of these results are doubtful; see the notes after them.", "structure": {"cell": {"a": 15.776, "b": 4.166, "c": 8.566, "beta": 95.41}, "sites": [["K", "2a", 0, 0, 0], ["Ag", "2c", 0, 0, 0.5], ["Ag", "4i", 0.3401, 0, 0.2291], ["Ce", "4i", 0.3363, 0, 0.6696], ["S", "4i", 0.1659, 0, 0.5498], ["S", "4i", 0.1886, 0, 0.1346], ["S", "4i", 0.4982, 0, 0.2725]], "relaxed_in": "r²SCAN+rVV10", "starting_structure": "a calculated one from the Alexandria database"}, "values": {"refractive_index_at_long_wavelengths": 2.85, "electronic_permittivity": 8.14, "refractive_index_at_589_nm": 2.89, "refractive_index_at_589_nm_by_polarisation": {"at 37° from a": 2.41, "along b": 2.9, "at 42° from c": 3.36}, "birefringence_at_long_wavelengths": 0.456, "birefringence_at_589_nm": 0.945, "abbe_number": null, "onset_of_direct_absorption_at_1_per_μm_eV": 1.55, "onset_above_band_gap_eV": 0.24, "onset_of_direct_absorption_at_10_per_μm_eV": 1.72, "direct_absorption_at_589_nm_per_μm": 23, "efficiency_of_an_ideal_solar_cell_0.5_μm_thick_by_direct_absorption_percent": 26.0}, "ground_state": {"method": "r²SCAN+rVV10", "program": "dft", "energy_above_hull_meV_per_atom": 89, "magnetic_order": "none"}, "notes_on_the_results": {"notes": ["Every transition is moved up by 0.85 eV, which makes the least direct gap 1.47 eV, as in HSE06. The band gap in HSE06 is 1.31 eV, and without phonons nothing is absorbed between the two.", "The transition across r²SCAN+rVV10's least direct gap, at the zone-boundary point k = (1, 0, −0.5), is weak: its Kane energy 2|p|²/m is 0.04 eV, as a mean over polarisations. That is summed over the 2 transitions within about 0.03 eV of the lowest. No transition at that point up to 3.0 eV higher has a mean Kane energy of 1 eV.", "Some polarisation reaches 1 per μm at 1.49 eV, and at 1.62 eV all of them do, a spread of 0.13 eV. The first polarisation lies at 28° from a and the last nearly perpendicular to the ab plane, 71° apart.", "Up to 8 eV, the mean ε₂, smoothed by 0.1 eV, has peaks of 7.4 at 2.0 eV, 6.4 at 2.8 eV and 7.6 at 7.2 eV.", "Light of 589 nm lies above the direct gap, so the index there is the real part of a complex one, which we haven't tested and which can change fast with the wavelength. The mean index doesn't rise from 656 nm to 486, where it is 3.50 and 2.74, so it has no Abbe number.", "Sunlight (AM1.5G) offers 35.6 mA/cm² above the band gap of 1.31 eV, of which a film 500 nm thick on a mirror, with no reflection at its front, absorbs 28.0 by direct transitions. With only the radiative loss of a perfect absorber with that gap, a film's efficiency would be 26.0%. That is as uncertain as the absorption near the edge.", "The shift exceeds the gap that it corrects, so the strength of the absorption near the edge is uncertain. r²SCAN+rVV10 misplaces the f levels of Ce, so the transitions from or to them are unreliable.", "Spin–orbit coupling, which is left out, narrows the least direct gap by 0.11 eV, and may move the onsets by as much.", "The remaining notes are on the crystal's structure and ground state.", "Its Ce comes out tetravalent, with no moment, which is doubtful in a compound without N, O, F or Cl: in our tests Ce was trivalent in all 30 such compounds that had a gap and a measured structure, though most of their formulas ask for that. So the real crystal, if it exists, may have moments on Ce, and then a narrower gap or none, whatever the method's usual error."]}, "run_times": {"this_property": ["HSE06 single point with band energies (12 atoms, 80 k-points, bands at 5 k-points): 4.2 min on 16 vCPUs (Intel Xeon).", "r²SCAN+rVV10 single point with independent-particle optics (12 atoms, 144 k-points, 140 bands, k·p interpolation between the k-points): 35 s on 16 vCPUs (Intel Xeon).", "r²SCAN+rVV10 single point with independent-particle optics (12 atoms, 144 k-points, 1 k-point for the optics, 42 empty bands): 24 s on 16 vCPUs (Intel Xeon).", "Together these used 83 vCPU-minutes."]}}